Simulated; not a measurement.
{"formula": "Ba4PN", "space_group": "P2/m", "property": "orbital make-up of the electronic states", "method": {"name": "r²SCAN+rVV10, with Löwdin's projections of the states", "program": "our DFT code", "known_error": "In our tests on 61 crystals, our DFT code and VASP agreed within 0.05 eV on a centre and 1 point on a share nine times in ten, but another choice of orbitals often changes a share by 10 to 60% of itself, and typically moves a centre by 0.1 eV, or by 0.3 for an early metal's d and 0.7 for a metal's p."}, "notes": ["Our DFT code projects the states on free atoms' orbitals, made orthogonal by Löwdin's method, and our own script averages over energy, so counts and shares are approximate.", "A shell's centre is the mean energy of the middle 80% of its filled states, over all its element's atoms, and its marks are the means around their 10% and 90% points. Its count includes its share of the bonds, so a formally empty shell has one too.", "What a shell has below the lowest energy that is counted, as in the 2s bands of N, O and F, is left out, so its count can be short.", "Energies are from the Fermi level, and states are counted down to −12 eV, or −17 for Ba 5p. A shell may have gaps between its marks, so its centre is a mean and needn't be a level. Weight in a distant band can pull a mark far out, and the centre too.", "Densities of states are of both spins, and are converged to about 5%, except beside narrow peaks and in dips. Those at the Fermi level are averaged over about 0.1 eV, so beside a steep edge they take in its tail.", "The rest of the states lies in shells that aren't named, such as most elements' outer s, or in no orbital, as between the atoms. Most metals' empty p shells aren't projected on, so their neighbours' counts and shares take in part of that weight.", "The empty d shell of Ba is projected on for the shares, and not for the counts.", "The d shell of Ba is wide enough to take in part of the neighbours' states, so its weight at the Fermi level can be too high.", "These states are calculated without spin–orbit coupling, which would split Ba 5p."], "values": {"filled_shells": {"Ba 5p": {"electrons_per_atom": 6.0, "centre_eV": -14.1, "lower_mark_eV": -14.8, "upper_mark_eV": -13.5}, "P 3p": {"electrons_per_atom": 4.8, "centre_eV": -2.01, "lower_mark_eV": -2.5, "upper_mark_eV": -1.4}, "N 2p": {"electrons_per_atom": 4.7, "centre_eV": -1.81, "lower_mark_eV": -2.3, "upper_mark_eV": -1.5}}, "states_at_the_fermi_level_per_eV_per_atom": 0.3, "mean_states_per_eV_per_atom_in_ranges_from_the_fermi_level": {"−1.5 to 0 eV": 0.25, "−0.3 to 0 eV": 0.2, "0 to 0.3 eV": 0.47, "0 to 1.5 eV": 0.92}, "shares_at_the_fermi_level_percent": {"Ba 5d": 57, "N 2p": 4, "P 3p": 4, "the rest": 35}, "states_at_the_fermi_level_per_eV_per_atom_of_its_element": {"Ba 5d": 0.26, "P 3p": 0.065, "N 2p": 0.078}}, "structure": {"cell": {"a": 7.514, "b": 4.326, "c": 8.074, "beta": 109.2}, "sites": [["Ba", "2m", 0.2853, 0, 0.7981], ["Ba", "2n", 0.2773, 0.5, 0.2129], ["P", "1a", 0, 0, 0], ["N", "1e", 0.5, 0.5, 0]], "relaxed_in": "r²SCAN+rVV10", "starting_structure": "a calculated one from the Alexandria database"}, "ground_state": {"method": "r²SCAN+rVV10", "program": "our DFT code", "energy_above_hull_meV_per_atom": null, "magnetic_order": "antiferromagnetic", "kind_of_order_is_decided_in_this_method": false}, "notes_on_the_results": {"notes": ["Within 1.5 eV of the Fermi level the density of states, per eV and atom and averaged over about 0.1 eV, is highest (1.30) at +1.00 eV. Within 1.5 eV of the Fermi level it is lowest (0.037) at −1.25 eV.", "The remaining notes are on the crystal's structure and ground state.", "The magnetic order is undecided, since the lowest states are too close to rank with confidence. The spin density's absolute value adds up to 1.16 μB per formula unit, and the moments within atomic spheres, without their signs, to 0.05. Before it's relaxed, this state lies 9.2 meV per atom below the one without spin. DFT often gives a metal weak moments that the real one lacks, so this one's may not be real.", "The lowest ferrimagnetic state lies 0.6 meV per atom above this one, with the full k-points and before either is relaxed.", "The energy above the hull has no value, since the competing phases weren't searched for spins that no one atom holds, which could lower them too. The crystal's state without spin lies at least 81 meV per atom above the hull, by our list of measured and predicted phases in the same method, and perhaps much more."]}, "run_times": {"this_property": ["Our DFT code, r²SCAN+rVV10 single point with density of states, 4 runs (12 atoms, 120 k-points, 675-point k-mesh for the density of states, spin-polarised): 1.8 to 4.7 min each on 16 vCPUs (Intel Xeon), summing to 12 min.", "Of these, the runs added for the analysis of the shells (methods run: r²SCAN+rVV10) used 87 vCPU-minutes.", "Of these, the runs added for the analysis of the Fermi level (methods run: r²SCAN+rVV10) used 1.7 vCPU-hours.", "A calculation may also rest on runs that weren't added for it."]}}